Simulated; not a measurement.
{"material": "Au₃In with Ni on 2 of 18 Au sites and Pb on 1 of 6 In sites", "family": "alloyed compounds of solder joints and wire bonds", "design": {"compound": "Au3In", "pad_additive": "Ni", "pad_percent": 10, "solder_additive": "Pb", "solder_percent": 20}, "formula": "Au16Ni2In5Pb", "started_from": "a measured structure of the plain compound (Zeitschrift für Metallkunde 50, 442, 1959; Crystallography Open Database 1510500)", "space_group_of_that_start": "Pmmn", "method": "r²SCAN, at 0 K, with the cell and atoms relaxed and without spin–orbit coupling", "check_against_measurements": {"summary": "For plain compounds the change of volume passed its check against diffraction, where differences between two missed by 1.6 percentage points (root mean square, 106 crystals), or 2.1 for those of Fe and Co (19). So did an additive's effect on it in alloys without Fe or Co, missing by 0.8 in 10 series. The heat was compared with calorimetry on 52 crystals, and on 11 additions, whose effects it missed by 3.7 kJ for each mole of atoms, against a bar of 2.5, and the energy above rivals is unchecked.", "properties": {"change of volume": {"bar": "missed, with an error in an additive's effect of 1.01 percentage points in alloys with Fe or Co, the only ones that missed, against a bar of 1 and 1.7 for predicting no change", "least_change_taken_as_resolved": "2.2 percentage points"}, "heat of reaction": {"bar": "missed, with an error in a change of 11 kJ for each mole of atoms, against a bar of 8 and 27 for predicting no change", "least_change_taken_as_resolved": "11.1 kJ/mol of atoms"}}}, "warnings": "The compound is in the lowest of the ordered structures that were tried, which isn't always the one that is known, and it may form only when hot or under pressure. Most measured compounds of Cu, Ni, Fe and Co give out more heat than is calculated, so a positive heat needn't mean that one doesn't form. The rivals are the elements and a list of binary compounds, calculated in the same way, with no solid solutions or ternary compounds. Phonons aren't tested.", "volume_change_on_forming_from_the_solid_elements_percent": -3.13, "heat_of_formation_kJ_per_mole_of_atoms": -8.95, "energy_above_its_rivals_kJ_per_mole_of_atoms": 3.22, "rivals_lowest_mixture_by_shares_of_the_atoms": {"Ni": 0.083, "Au10In3": 0.421, "Au2Pb": 0.125, "Au7In3": 0.37}, "largest_move_of_an_atom_on_relaxing_angstrom": 1.2, "largest_strain_of_the_cells_shape_percent": 6.7, "passes_the_test_of_stability": false, "test_of_stability": "On relaxing, no atom moves by over 0.6 Å and the cell's shape strains by at most 12%. The crystal also lies at most 5 kJ for each mole of atoms above its rivals, or, if the compound without additives already lies above its own rivals, at most 5 kJ more than that.", "volume_cubic_angstrom_per_atom": 18.734, "density_g_per_cm3": 14.958, "structure_before_relaxing": {"cell_angstrom": [[7.0639, 0.0, 0.0], [3.2318, 6.8729, 0.0], [0.6003, 1.467, 9.0685]], "symbols": ["Au", "Au", "Au", "Au", "Au", "Au", "In", "In", "Au", "Au", "Au", "Ni", "Au", "Au", "In", "Pb", "Au", "Au", "Ni", "Au", "Au", "Au", "In", "In"], "fractional_positions": [[0.88667, 0.05667, 0.94333], [0.11333, 0.44333, 0.05667], [0.30533, 0.72233, 0.02767], [0.36133, 0.44433, 0.30567], [0.472, 0.389, 0.861], [0.528, 0.111, 0.139], [0.72, 0.39, 0.11], [0.28, 0.11, 0.89], [0.55333, 0.72333, 0.27667], [0.78, 0.11, 0.39], [0.972, 0.389, 0.361], [0.028, 0.111, 0.639], [0.13867, 0.05567, 0.19433], [0.19467, 0.77767, 0.47233], [0.38667, 0.05667, 0.44333], [0.94667, 0.77667, 0.22333], [0.22, 0.39, 0.61], [0.44667, 0.77667, 0.72333], [0.63867, 0.05567, 0.69433], [0.69467, 0.77767, 0.97233], [0.80533, 0.72233, 0.52767], [0.86133, 0.44433, 0.80567], [0.05333, 0.72333, 0.77667], [0.61333, 0.44333, 0.55667]]}, "structure_after_relaxing": {"cell_angstrom": [[7.2238, -0.3249, 0.185], [2.9889, 6.8611, 0.0201], [0.7762, 1.382, 8.9058]], "symbols": ["Au", "Au", "Au", "Au", "Au", "Au", "In", "In", "Au", "Au", "Au", "Ni", "Au", "Au", "In", "Pb", "Au", "Au", "Ni", "Au", "Au", "Au", "In", "In"], "fractional_positions": [[0.83202, 0.12457, 0.82946], [0.11238, 0.44763, 0.06263], [0.31731, 0.72304, 0.02554], [0.35265, 0.43966, 0.30248], [0.44653, 0.40661, 0.8562], [0.53686, 0.1377, 0.13073], [0.7558, 0.36702, 0.13568], [0.20763, 0.13085, 0.8864], [0.55533, 0.70986, 0.2677], [0.83118, 0.03248, 0.51453], [0.99798, 0.32081, 0.38042], [0.14161, 0.05732, 0.62764], [0.18114, 0.0418, 0.19759], [0.21704, 0.76042, 0.47377], [0.45273, 0.03776, 0.44106], [0.92411, 0.81398, 0.20738], [0.1906, 0.3973, 0.61118], [0.46769, 0.77033, 0.71484], [0.51652, 0.11093, 0.70325], [0.64935, 0.8494, 0.94976], [0.81741, 0.66195, 0.51626], [0.83597, 0.49809, 0.83165], [0.05979, 0.74457, 0.78574], [0.60038, 0.41593, 0.54811]]}, "additives_sites": "One ordered arrangement, the lowest that the learned potential PET-MAD found on relaxing candidates. It also gave the starting volume.", "run_times": ["search of arrangements with the learned potential PET-MAD (24 atoms): 51 s on 16 vCPUs (Intel Xeon).", "r²SCAN relaxation of the cell (24 atoms): 5,406 s on 16 vCPUs (Intel Xeon).", "r²SCAN relaxation of the cell (24 atoms): 2,925 s on 60 vCPUs (Intel Xeon).", "r²SCAN bands in the DFT code (24 atoms): 129 s on 60 vCPUs (Intel Xeon)."]}